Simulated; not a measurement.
{"formula": "MgAg7Zn5", "space_group": "Imm2", "property": "electric field gradients and quadrupole couplings", "method": {"name": "r²SCAN", "program": "dft", "known_error": "In our tests on 74 crystals, 83 quadrupole couplings of various elements lay typically 10% from the measured ones, and within 25% four times in five, though small ones can be far off."}, "notes": ["The gradients are for atoms at rest. Vzz is the tensor's principal value of largest size. A coupling is the size of eQVzz/h, for the isotope's tabulated quadrupole moment Q (Stone, IAEA, INDC(NDS)-0833, 2021). A site's number counts its element's sites in the structure's order."], "caution": "Some of these results are doubtful; see the notes after them.", "structure": {"cell": {"a": 5.092, "b": 9.129, "c": 9.266}, "sites": [["Mg", "2a", 0, 0, 0], ["Ag", "2a", 0, 0, 0.3485], ["Ag", "2a", 0, 0, 0.6501], ["Ag", "2b", 0, 0.5, 0.7145], ["Ag", "4d", 0, 0.3019, 0.4884], ["Ag", "4d", 0, 0.3454, 0.9937], ["Zn", "2b", 0, 0.5, 0.2685], ["Zn", "8e", 0.2497, 0.252, 0.2413]], "relaxed_in": "r²SCAN", "starting_structure": "a calculated one from the Alexandria database"}, "values": {"sites": {"Mg": {"Vzz_1e21_V_per_m2": 0.38, "asymmetry": 0.46, "isotope": "25Mg", "quadrupole_coupling_size_MHz": 1.82, "highest_NQR_line_MHz": 0.527}, "Ag1": {"Vzz_1e21_V_per_m2": 2.29, "asymmetry": 0.13}, "Ag2": {"Vzz_1e21_V_per_m2": -1.83, "asymmetry": 0.94}, "Ag3": {"Vzz_1e21_V_per_m2": -4.57, "asymmetry": 0.66}, "Ag4": {"Vzz_1e21_V_per_m2": -5.2, "asymmetry": 0.06}, "Ag5": {"Vzz_1e21_V_per_m2": -2.1, "asymmetry": 0.56}, "Zn1": {"Vzz_1e21_V_per_m2": -2.84, "asymmetry": 0.31, "Vzz_axis": "along b", "isotope": "67Zn", "quadrupole_coupling_size_MHz": 8.38, "highest_NQR_line_MHz": 2.47}, "Zn2": {"Vzz_1e21_V_per_m2": 3.33, "asymmetry": 0.86, "Vzz_axis": "at 57° to its shortest bond (to Zn)", "isotope": "67Zn", "quadrupole_coupling_size_MHz": 9.83, "highest_NQR_line_MHz": 2.66}}}, "ground_state": {"method": "r²SCAN", "program": "dft", "energy_above_hull_meV_per_atom": 27, "magnetic_order": "none"}, "notes_on_the_results": {"notes": ["At Zn1, a coarser mesh of k-points changes the gradient by 8%.", "At Zn2, a coarser mesh of k-points changes the gradient by 8%.", "At Mg, Ag1, Ag2, Ag3, Ag4 and Ag5, a coarser mesh of k-points may change the gradient by up to a quarter, or by 0.04 × 10²¹ V/m² where it is small.", "Where the asymmetry is near 1, Vzz's sign and axis say little."]}, "run_times": {"this_property": ["r²SCAN single point with electric field gradients, 2 runs (13 atoms): 22 s (500 k-points) and 41 s (1,029 k-points) on 16 vCPUs (AMD EPYC)."]}}